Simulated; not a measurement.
{"material": "amorphous SiO₂/largely crystalline HfO₂ with an oxide layer of 75% Zr and 25% Dy", "family": "dipole layers between amorphous silica and largely crystalline hafnia", "design": {"dopant": "Dy", "codopant": "Zr", "share": 75}, "added_cations_1e14_per_cm2": {"Dy": 1.81, "Zr": 5.44}, "method": "Learned potentials made this structure. NEP89 quenched the two films, and PET-MAD relaxed them, and then, with every mass set to 25 u, melted the middle of the stack at 5000 K, held it at 3200 K for 4.5 ps, cooled it to 1400 K in 9 ps and then to 100 K, and relaxed it. r²SCAN in our DFT code at 500 eV (PAW, Γ point, dipole correction) then relaxed it for up to 12 steps, towards 0.12 eV/Å. Atoms tagged 0 stayed where the potentials put them, and those tagged 2 moved as one body. The undoped stacks' and crystalline oxides' values were calculated beforehand in our DFT code, with the same PAW files. A threshold shift is the vacuum step of a blank, which is the same stack with a layer of HfO₂, less this stack's. The learned potential is poor for open 4f shells, so it melted Y in place of Dy, and only the DFT relaxation tells the two apart. There Dy is trivalent, with its 4f electrons held in the core, so their levels are left out of the gap.", "check_against_measurements": "This method missed its check: for six elements, differences between mean shifts were 0.32 V off, where 0.25 was allowed and predicting no change gives 0.44. That supports a large change's direction, and not its size. The other quantities are unchecked. Measured with Dy alone, in other stacks: about −0.25 V from a 1 nm cap, of which an unknown share reached the interface (Van Elshocht et al., Journal of Vacuum Science and Technology B 27, 209, 2009). No measured shift was compared for Zr.", "limits": "There is no silicon channel, gate metal or fixed charge, and the layer was put at the interface by hand. The potentials have no explicit long-range electrostatics. PET-MAD's energies favour large dipoles more than r²SCAN's do, so it probably exaggerates differences between layers. The slab's free faces can set its gap. The melt's height is fixed by an assumed volume for each oxide, which the added thickness mostly repeats.", "note": "This is one small glass. Its step scatters from glass to glass by 0.6 to 1.2 V, depending on the layer, so only the mean of many is a prediction. A state's shares are as our DFT code divides it among the atoms, and another division would give other shares.", "caution": "Some of these results are doubtful; see the notes after them.", "zero_of_the_shifts": "The blank only adds HfO₂ to HfO₂, which should shift nothing, yet its vacuum step lies 0.26 ± 0.05 V from that of the stack with no layer, for an unknown cause. So the zero of these shifts is unsure by about that much, and those from the blank were mostly more negative than the measured ones. This layer's mean shift is negative from the blank and positive from the stack with no layer, so the calculation doesn't show which way it moves a threshold.", "threshold_shift_of_all_cells_V": {"mean": -0.199, "standard_error": 0.063, "cells": 128, "mean_from_the_stack_with_no_layer": 0.065}, "r2SCAN": {"vacuum_step_hafnia_less_silica_eV": -2.146, "slab_gap_eV": 4.155, "highest_filled_state_shares": {"O": 0.94, "Si": 0.03, "Hf": 0.0, "Zr": 0.0, "Dy": 0.02}, "lowest_empty_state_shares": {"O": 0.3, "Si": 0.01, "Hf": 0.07, "Zr": 0.61, "Dy": 0.0}, "threshold_shift_V": 0.451, "largest_force_left_eV_per_angstrom": 0.168, "dopants": {"Dy": {"effective_coordination_number": 6.51, "oxygen_bond_angstrom": 2.31, "share_of_its_oxygens_on_Si": 0.42, "share_of_its_oxygens_on_Hf": 0.58}, "Zr": {"effective_coordination_number": 5.07, "oxygen_bond_angstrom": 2.086, "share_of_its_oxygens_on_Si": 0.24, "share_of_its_oxygens_on_Hf": 0.64}}, "Si_O_Si_bridges": 44, "oxygens_on_one_Si": 8, "O_O_bonds": 0}, "structure_from_the_learned_potentials": {"cell_angstrom": [10.5, 10.5, 29.0], "elements": "O O O O O Si Si O O O O O O O Si O O Si O O O Si Si Si Si O O Si O O O Si O Si O O O O O O O Si O O O Si O Si O O Si Si O O Si O Si O O Si Si O O O Si O Si O O Si O Si O O O O Hf Hf O Hf Hf O O O O O O O O Hf O O Hf Hf O Hf O Hf Hf O O O Hf O Hf Hf O Hf O Hf O O O O Hf O Hf Hf O Hf O Hf O Hf O O O O O O O O O O O O O O O Hf Hf Hf O O Zr O O Zr O O Zr O O O O O O O O Dy O Zr O Zr Zr O Dy", "tags": "00010000110000011110000101110100111110010010011010111110110100111001111021121221221111122221212221111121122211212212122211121112221211222121211211111111111111111111111", "positions_angstrom": [[8.595, 2.858, 5.22], [7.49, 2.323, 7.53], [4.572, 2.184, 7.814], [3.202, 9.101, 13.419], [8.938, 7.068, 8.471], [7.246, 3.088, 6.121], [4.482, 1.883, 6.225], [7.182, 4.684, 6.404], [7.77, 2.927, 11.45], [3.951, 8.84, 10.604], [0.291, 10.341, 7.884], [3.583, 8.041, 5.768], [9.866, 8.601, 6.178], [5.073, 6.066, 6.332], [10.054, 2.414, 5.822], [9.875, 4.167, 12.101], [4.366, 4.879, 12.835], [4.244, 2.968, 9.272], [2.042, 4.727, 14.032], [5.875, 2.416, 5.541], [7.478, 7.368, 6.37], [3.532, 6.531, 6.372], [8.811, 2.454, 8.452], [4.172, 9.417, 12.137], [6.568, 6.095, 6.907], [9.023, 3.735, 9.408], [1.67, 1.568, 12.512], [5.248, 3.672, 13.505], [2.935, 6.519, 7.893], [3.793, 4.552, 9.317], [10.207, 0.818, 5.484], [3.209, 9.513, 6.356], [9.199, 6.444, 15.32], [9.85, 8.77, 11.708], [2.05, 0.045, 10.188], [2.398, 6.579, 12.109], [8.976, 1.136, 9.352], [2.65, 5.409, 5.558], [6.499, 6.269, 8.528], [5.654, 2.616, 9.997], [4.184, 0.282, 5.98], [2.167, 3.931, 6.099], [1.266, 5.542, 9.954], [8.343, 9.506, 7.997], [10.048, 2.59, 7.432], [7.676, 6.772, 9.558], [5.6, 2.401, 12.576], [9.527, 10.202, 8.894], [8.028, 5.65, 10.687], [0.786, 3.398, 5.396], [3.085, 5.776, 13.353], [2.633, 1.18, 11.223], [9.842, 9.409, 10.23], [3.057, 2.356, 10.219], [1.302, 6.849, 10.943], [2.064, 4.099, 7.734], [2.737, 9.201, 9.561], [1.704, 7.996, 9.865], [1.741, 9.798, 5.76], [8.729, 4.157, 10.964], [8.673, 8.107, 7.202], [3.147, 9.31, 7.958], [10.338, 7.217, 11.528], [5.711, 8.997, 12.453], [6.999, 9.288, 11.493], [3.262, 2.797, 5.695], [2.335, 5.307, 8.804], [7.139, 8.163, 10.287], [6.823, 0.398, 11.121], [6.461, 2.012, 11.262], [8.371, 9.022, 12.347], [0.245, 10.005, 6.294], [3.971, 2.784, 23.713], [4.868, 2.799, 19.927], [4.759, 5.089, 17.987], [1.53, 2.783, 23.774], [8.968, 1.021, 19.56], [2.679, 4.533, 23.348], [9.179, 8.032, 21.76], [1.315, 9.89, 18.485], [0.09, 6.282, 22.25], [9.22, 9.788, 23.71], [5.137, 6.365, 20.137], [5.368, 0.676, 18.092], [2.63, 6.514, 19.662], [5.093, 9.768, 20.205], [6.711, 1.325, 15.429], [9.219, 2.787, 23.712], [6.778, 2.785, 23.767], [2.678, 1.032, 23.347], [6.459, 1.035, 21.949], [7.833, 6.216, 19.691], [7.925, 4.534, 23.341], [3.826, 4.801, 19.684], [1.529, 9.781, 23.772], [0.092, 2.784, 22.244], [9.182, 1.041, 21.756], [0.916, 2.729, 17.976], [3.968, 0.839, 19.655], [5.489, 8.13, 18.226], [7.435, 4.333, 17.773], [2.326, 1.255, 18.51], [2.678, 8.031, 23.35], [9.042, 3.282, 15.435], [1.106, 6.021, 18.42], [5.34, 6.285, 22.24], [6.454, 4.535, 21.95], [7.926, 8.034, 23.342], [8.047, 7.81, 17.719], [6.272, 2.686, 18.276], [3.931, 1.035, 21.762], [7.873, 9.764, 19.36], [6.778, 6.285, 23.765], [3.972, 9.787, 23.719], [9.021, 7.987, 19.575], [3.93, 8.039, 21.763], [3.933, 8.153, 19.571], [7.928, 1.035, 23.339], [1.207, 1.034, 21.958], [0.094, 9.782, 22.243], [10.304, 6.289, 20.116], [8.868, 4.442, 19.636], [4.293, 2.966, 14.636], [5.341, 2.784, 22.241], [5.169, 9.504, 15.97], [6.457, 6.249, 16.216], [10.312, 2.698, 19.998], [1.205, 4.535, 21.962], [1.531, 6.282, 23.78], [3.974, 6.285, 23.716], [10.365, 9.808, 20.038], [6.779, 9.785, 23.768], [8.44, 9.725, 16.078], [2.588, 9.731, 20.006], [9.176, 4.54, 21.757], [3.927, 4.539, 21.76], [9.22, 6.284, 23.721], [7.698, 2.742, 19.877], [1.207, 8.029, 21.961], [8.654, 1.348, 15.836], [5.34, 9.786, 22.244], [6.4, 6.315, 18.173], [2.872, 8.766, 17.704], [6.456, 8.036, 21.951], [1.353, 10.486, 14.01], [2.938, 0.234, 15.409], [2.217, 4.149, 18.685], [6.757, 9.604, 17.456], [6.591, 4.32, 14.148], [4.623, 2.779, 17.08], [9.698, 8.125, 16.153], [10.303, 1.11, 14.604], [10.323, 0.907, 17.866], [7.826, 1.37, 17.772], [0.102, 8.02, 18.104], [1.96, 6.225, 16.738], [10.198, 4.51, 18.102], [3.954, 0.518, 11.918], [1.48, 3.079, 16.169], [0.386, 3.305, 13.822], [0.973, 8.934, 15.498], [7.796, 4.99, 15.551], [3.594, 6.716, 14.616], [3.372, 8.58, 15.591], [4.714, 1.241, 15.783], [0.422, 9.432, 12.674], [3.206, 4.494, 16.116]]}, "structure_after_r2SCAN": {"cell_angstrom": [10.5, 10.5, 29.0], "elements": "O O O O O Si Si O O O O O O O Si O O Si O O O Si Si Si Si O O Si O O O Si O Si O O O O O O O Si O O O Si O Si O O Si Si O O Si O Si O O Si Si O O O Si O Si O O Si O Si O O O O Hf Hf O Hf Hf O O O O O O O O Hf O O Hf Hf O Hf O Hf Hf O O O Hf O Hf Hf O Hf O Hf O O O O Hf O Hf Hf O Hf O Hf O Hf O O O O O O O O O O O O O O O Hf Hf Hf O O Zr O O Zr O O Zr O O O O O O O O Dy O Zr O Zr Zr O Dy", "tags": "00010000110000011110000101110100111110010010011010111110110100111001111021121221221111122221212221111121122211212212122211121112221211222121211211111111111111111111111", "positions_angstrom": [[8.595, 2.858, 5.22], [7.49, 2.323, 7.53], [4.572, 2.184, 7.814], [3.072, 9.074, 13.251], [8.938, 7.068, 8.471], [7.246, 3.088, 6.121], [4.482, 1.883, 6.225], [7.182, 4.684, 6.404], [7.842, 2.881, 11.39], [3.848, 8.813, 10.509], [0.291, 10.341, 7.884], [3.583, 8.041, 5.768], [9.866, 8.601, 6.178], [5.073, 6.066, 6.332], [10.054, 2.414, 5.822], [9.86, 4.326, 11.942], [4.422, 4.942, 12.259], [4.301, 3.024, 9.22], [2.125, 4.876, 13.578], [5.875, 2.416, 5.541], [7.478, 7.368, 6.37], [3.532, 6.531, 6.372], [8.811, 2.454, 8.452], [4.098, 9.4, 12.007], [6.568, 6.095, 6.907], [8.958, 3.793, 9.332], [1.633, 1.66, 12.306], [5.287, 3.821, 13.081], [2.935, 6.519, 7.893], [3.805, 4.59, 9.308], [10.207, 0.818, 5.484], [3.209, 9.513, 6.356], [9.308, 6.658, 14.797], [9.762, 8.762, 11.745], [2.0, 0.076, 10.117], [2.463, 6.765, 11.798], [8.991, 1.148, 9.354], [2.65, 5.409, 5.558], [6.499, 6.269, 8.528], [5.748, 2.704, 9.893], [4.184, 0.282, 5.98], [2.167, 3.931, 6.099], [1.194, 5.559, 9.876], [8.343, 9.506, 7.997], [10.048, 2.59, 7.432], [7.658, 6.788, 9.534], [5.589, 2.384, 12.396], [9.527, 10.202, 8.894], [7.944, 5.676, 10.678], [0.786, 3.398, 5.396], [3.213, 5.849, 12.903], [2.634, 1.213, 11.096], [9.812, 9.496, 10.308], [3.13, 2.372, 10.14], [1.215, 6.916, 10.778], [2.064, 4.099, 7.734], [2.643, 9.215, 9.487], [1.528, 8.071, 9.691], [1.741, 9.798, 5.76], [8.678, 4.202, 10.881], [8.673, 8.107, 7.202], [3.147, 9.31, 7.958], [10.288, 7.239, 11.458], [5.624, 8.984, 12.34], [6.935, 9.278, 11.419], [3.262, 2.797, 5.695], [2.335, 5.307, 8.804], [7.105, 8.187, 10.21], [6.806, 0.378, 11.021], [6.518, 2.003, 11.13], [8.254, 8.961, 12.33], [0.245, 10.005, 6.294], [3.982, 3.042, 23.08], [4.878, 3.057, 19.342], [4.708, 5.476, 17.34], [1.541, 3.041, 23.141], [8.95, 1.237, 18.984], [2.69, 4.79, 22.715], [9.19, 8.29, 21.127], [1.277, 10.132, 17.701], [0.102, 6.54, 21.617], [9.231, 10.046, 23.077], [5.158, 6.585, 19.525], [5.24, 0.893, 17.436], [2.628, 6.751, 19.077], [5.083, 10.038, 19.572], [6.672, 1.6, 15.05], [9.23, 3.045, 23.079], [6.789, 3.043, 23.134], [2.689, 1.29, 22.714], [6.47, 1.293, 21.316], [7.855, 6.484, 19.075], [7.936, 4.792, 22.708], [3.835, 5.056, 19.049], [1.54, 10.039, 23.14], [0.103, 3.042, 21.611], [9.193, 1.299, 21.123], [0.869, 3.014, 17.399], [3.882, 1.068, 19.031], [5.488, 8.346, 17.627], [7.41, 4.562, 17.219], [2.217, 1.518, 17.922], [2.689, 8.289, 22.717], [9.09, 3.506, 15.075], [1.124, 6.336, 17.802], [5.352, 6.543, 21.607], [6.466, 4.793, 21.317], [7.937, 8.292, 22.709], [8.05, 8.097, 17.107], [6.28, 2.901, 17.72], [3.942, 1.293, 21.129], [7.871, 9.975, 18.849], [6.79, 6.543, 23.132], [3.983, 10.045, 23.086], [9.021, 8.247, 18.982], [3.941, 8.296, 21.13], [3.926, 8.404, 18.97], [7.939, 1.293, 22.706], [1.218, 1.292, 21.325], [0.105, 10.04, 21.61], [10.338, 6.509, 19.51], [8.886, 4.708, 19.016], [4.298, 3.28, 14.254], [5.352, 3.042, 21.608], [5.222, 9.629, 15.39], [6.568, 6.497, 15.609], [10.325, 2.983, 19.384], [1.216, 4.793, 21.329], [1.542, 6.54, 23.147], [3.985, 6.543, 23.083], [10.386, 10.095, 19.36], [6.79, 10.043, 23.135], [8.328, 9.99, 15.48], [2.568, 9.973, 19.328], [9.187, 4.798, 21.124], [3.938, 4.796, 21.127], [9.231, 6.542, 23.088], [7.72, 3.001, 19.297], [1.218, 8.287, 21.328], [8.666, 1.575, 15.409], [5.351, 10.043, 21.611], [6.423, 6.559, 17.557], [2.944, 8.994, 17.161], [6.468, 8.294, 21.318], [1.34, 10.654, 13.841], [2.952, 0.48, 15.045], [2.239, 4.447, 17.988], [6.7, 9.873, 16.859], [6.66, 4.495, 13.599], [4.576, 3.068, 16.642], [9.575, 8.409, 15.605], [10.271, 1.332, 14.193], [10.19, 1.256, 17.198], [7.716, 1.484, 17.304], [0.056, 8.195, 17.547], [2.106, 6.699, 16.16], [10.206, 4.825, 17.471], [3.899, 0.505, 11.852], [1.496, 3.31, 15.612], [0.474, 3.431, 13.518], [0.822, 9.562, 15.59], [7.885, 5.218, 14.963], [3.86, 6.684, 14.177], [3.548, 8.499, 15.217], [4.679, 1.503, 15.319], [0.205, 9.287, 12.927], [3.228, 4.742, 15.654]]}, "notes_on_the_results": {"known_limit": "Where our DFT code holds a lanthanide's 4f shell in the core, it uses pslibrary's PAW files with an added f projector. That projector was set by agreement with VASP, so a repeat in VASP isn't wholly independent. "}, "run_times": ["melt and quench of 2 cells with the learned potential PET-MAD, 64 runs (167 atoms): 2,020 to 5,222 s each on 4 vCPUs (AMD EPYC, Intel Xeon).", "r²SCAN relaxation in our DFT code, 128 runs (167 atoms): 122 to 805 s each on 16 vCPUs (AMD EPYC, Intel Xeon).", "HSE06 single point in our DFT code, 4 runs (167 atoms): 458 to 646 s each on 16 vCPUs (AMD EPYC)."]}